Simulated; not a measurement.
{"formula": "SrO2", "space_group": "I4/mmm", "property": "vacancy", "of": {"defect": "Sr vacancy", "charge": 0}, "method": {"name": "r²SCAN supercell, relaxed in a fixed cell", "program": "dft", "known_error": "In 25 pure metals the vacancy's energy was 0.3 eV from the measured one on average and up to 1.1 eV off, and five vacancies other than O's in compounds with a gap were 0.2 to 1.1 eV too low; no alloy or metallic compound was checked, and of magnetic compounds only two oxides, whose O vacancies were 0.3 and 0.9 eV too high."}, "notes": ["It is in a supercell of 60 atoms that repeats every 10.4 Å.", "In the compound the chemical potential of Sr is at most its element's, and wherever it is lower, the vacancy costs less by as much.", "Only the neutral defect was calculated, though in a crystal with a gap a charged one may cost less.", "The remaining notes are on the crystal's structure and ground state.", "A real form can lie above another if it is made at high pressure or temperature. DFT can also misrank two forms, as r²SCAN puts rutile above anatase, and hcp Co above bcc.", "The gap in r²SCAN is typically 20 to 30% too narrow, by our tests."], "caution": "Some of these results are doubtful; see the notes after them.", "structure": {"cell": {"a": 3.538, "c": 6.675}, "sites": [["Sr", "2a", 0, 0, 0], ["O", "4e", 0, 0, 0.3885]], "relaxed_in": "r²SCAN", "starting_structure": "a measured one from the Crystallography Open Database"}, "values": {"formation_energy_with_its_atom_put_in_its_element_eV": 7.6, "the_same_with_no_atom_moved_eV": 8.32, "element_as": "fcc Sr (space group Fm-3m, ferromagnetic in r²SCAN, unlike the real metal; the moments lower that metal by about 8 meV per Sr atom)", "change_of_net_moment_muB": 2.0}, "ground_state": {"method": "r²SCAN", "program": "dft", "energy_above_hull_meV_per_atom": 9, "magnetic_order": "none"}, "notes_on_the_results": {"notes": ["Relaxing moves the nearest atoms: 10 O by 0.12 Å outwards on average.", "The crystal's gap in r²SCAN is 3.48 eV, and the vacancy leaves 2.0 empty states about 0.2 eV above the valence band. Its filled levels lie up to about 0.1 eV above the valence band.", "Many real oxides, nitrides and halides trap a hole on one or two anions beside a cation's vacancy, and a functional without exact exchange tends to spread it. So such a vacancy's empty levels may lie much deeper in the gap, and nothing here shows that it is a shallow acceptor.", "A learned potential (PET-OMat) finds the crystal itself ready to distort, which may be its own error, so DFT started from the undistorted crystal. There was no general search for other minima, and one may be lower. Three further starting structures for DFT had a new bond between two of the vacancy's anions. Those gave no clearly lower form.", "The remaining notes are on the crystal's structure and ground state.", "The crystal lies 9 meV per atom above another structure of this formula, one from OQMD in space group C2/c."]}, "run_times": {"this_property": ["The learned potential PET-OMat, relaxations of a supercell with a vacancy (59 atoms, 1 defect position): 91 s on 16 vCPUs (AMD EPYC).", "r²SCAN relaxation in a fixed cell, 9 runs (2×2×2 k-mesh): from 11 s (59 atoms, 6 steps) to 65 s (59 atoms, 16 steps) on 16 vCPUs (AMD EPYC), summing to 6.5 min.", "r²SCAN single point, 18 runs (59 atoms, spin-polarised): from 13 s to 49 s (both of those: 2×2×2 k-mesh) on 16 vCPUs (AMD EPYC), summing to 8.9 min.", "r²SCAN single point, 2 runs (3 atoms): 4 s (160 k-points) and 5 s (320 k-points) on 4 vCPUs (AMD EPYC).", "Together these used 4.5 vCPU-hours.", "Its runs, timed or not, include those on the perfect crystal, but not any shared ones behind its element's energy."]}}